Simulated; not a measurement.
{"formula": "Ba3WO6", "space_group": "P-1", "property": "large polarons", "method": {"name": "r²SCAN, by Fröhlich's model and Feynman's solution of it, from the band masses, the Born charges and the vibrations at Γ", "program": "dft", "known_error": "In our tests on six simple semiconductors and halides, the electrons' coupling lay within 20% of the value that follows from measurements in five (listed by Devreese, arXiv:cond-mat/0004497) and was half of it in CuCl (whose measured phonon we took from memory), and holes, edges of d or f bands and compounds of Pb, Bi or Po weren't tested."}, "notes": ["Spin–orbit coupling is left out. Where an edge is made of the levels of W, other than s levels, it can change that carrier's mass severalfold, and the other values change with the mass.", "Masses are in electron masses, at the polar phonons' energy from each band edge, and α is the Fröhlich coupling. The model leaves out short-range forces, which can trap a carrier whatever its α.", "Here k is in the reciprocal vectors of the cell that is given.", "The remaining notes are on the crystal's structure and ground state.", "In a wide-gap oxide of Ti, V, Nb, Ta, Mo or W, the gap in r²SCAN is typically 0 to 15% below the measured edge of absorption, by our tests."], "caution": "Some of these results are doubtful; see the notes after them.", "values": {"electron_frohlich_coupling": null, "electron_polaron_binding_meV": null, "electron_polaron_mass_m_e": null, "hole_frohlich_coupling": null, "hole_polaron_binding_meV": null, "hole_polaron_mass_m_e": null, "mean_longitudinal_polar_phonon_meV": 58}, "structure": {"cell": {"a": 6.063, "b": 6.541, "c": 8.785, "alpha": 86.46, "beta": 90.06, "gamma": 89.73}, "sites": [["Ba", "2i", 0.2462, 0.2945, 0.2423], ["Ba", "2i", 0.2461, 0.7775, 0.4989], ["Ba", "2i", 0.2488, 0.8219, 0.0348], ["W", "2i", 0.2542, 0.2224, 0.7358], ["O", "2i", 0.0043, 0.0321, 0.729], ["O", "2i", 0.0692, 0.4481, 0.686], ["O", "2i", 0.1975, 0.2331, 0.9531], ["O", "2i", 0.3076, 0.1777, 0.5255], ["O", "2i", 0.4428, 0.9771, 0.7911], ["O", "2i", 0.4831, 0.6198, 0.257]], "relaxed_in": "r²SCAN", "starting_structure": "a calculated one from the Alexandria database"}, "ground_state": {"method": "r²SCAN", "program": "dft", "energy_above_hull_meV_per_atom": 37, "magnetic_order": "none"}, "notes_on_the_results": {"notes": ["ε∞ is 4.06 and ε₀ is 22.6, and 1/ε∞ − 1/ε₀, as a mean over directions, is 0.201. The longitudinal polar modes that screen most lie between 22 and 85 meV. One mean stands for them only roughly.", "Electrons, at Γ: the conductivity mass is 0.87, and α uses ⟨√m⟩² = 0.94. Summed over the polar modes, α is 3.06, and with a mean phonon of 58 meV the length √(ħ/2mω) is 8.4 Å. The polaron is bound by 187 meV, and its mass is 1.8. By direction and band, the masses run from about 0.62 to 2.1 or more, so one mass stands for them only roughly. None of these numbers for the electrons counts as a value, since in r²SCAN another valley at a point near k = (0.5, 0.5, 0), or a flat stretch of the band, lies within 0.05 eV of their edge, and the model leaves that out.", "Holes, at the zone-boundary point k = (0, 0.5, 0.5): the conductivity mass is 3.2, and α uses ⟨√m⟩² = 4.8. Summed over the polar modes, α is 6.96, and with a mean phonon of 58 meV the length √(ħ/2mω) is 3.7 Å. The polaron is bound by 469 meV, and its mass is 450. With the band's anisotropy, the coupling is taken to add to the polaron's mass as α = 10.41 would in a round band. By direction and band, the masses run from about 1.3 to 21 or more, so one mass stands for them only roughly. The polaron's binding and mass are unsure, since so strongly coupled a carrier may well trap itself and hop, which a large polaron's model doesn't describe. None of these numbers for the holes counts as a value, since in r²SCAN another valley at the zone-boundary point k = (0.5, 0, 0), or a flat stretch of the band, lies within 0.05 eV of their edge, and the model leaves that out.", "The remaining notes are on the crystal's structure and ground state.", "The crystal lies 37 meV per atom above another structure of this formula, one built by analogy with a form of Sr₃WO₆, in space group P1."]}, "run_times": {"this_property": ["r²SCAN DFPT Γ-point phonons, permittivity and Born charges with their ground state (20 atoms, 32 k-points, further k-points of its own for the field's response): 74 s on 16 vCPUs (Intel Xeon).", "r²SCAN single point with band energies, 7 runs (20 atoms, 32 k-points): from 9 s (bands at 22 k-points) to 36 s (bands at 189 k-points) on 16 vCPUs, summing to 1.7 min.", "Together these used 47 vCPU-minutes."]}}